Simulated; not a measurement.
{"formula": "Sb10Se3", "space_group": "R-3m", "property": "Raman spectrum", "method": {"name": "harmonic modes at Γ, from force constants by displacements in r²SCAN+rVV10", "program": "The DFT code, with our own scripts for the modes and their symmetries", "known_error": "In our tests on 8 metals, half of 23 measured Raman lines were met within 2.1%, but three were 13 to 15% off."}, "notes": ["Only a few kinds of bond are examined in naming a mode's motion, so it may also stretch others.", "The lines' areas aren't calculated.", "The k-points can move a metal's low modes far: in our tests a denser mesh raised one by half in one metal, and made a large imaginary one real in another.", "The values leave out spin–orbit coupling."], "caution": "Some of these results are doubtful; see the notes after them.", "values": {"lines_allowed_by_symmetry": 12, "strongest_line_cm-1": null, "strongest_line_percent_of_area": null, "strongest_line_efficiency_1e-9_per_cm_per_sr": null, "total_efficiency_1e-9_per_cm_per_sr": null, "lines": [{"frequency_cm-1": 28, "symmetry": "Eg", "kinetic_energy_and_motion": "Sb 99%"}, {"frequency_cm-1": 30, "symmetry": "A1g", "kinetic_energy_and_motion": "Sb 99%"}, {"frequency_cm-1": 47, "symmetry": "Eg", "kinetic_energy_and_motion": "Sb 92%"}, {"frequency_cm-1": 50, "symmetry": "Eg", "kinetic_energy_and_motion": "Sb 91%"}, {"frequency_cm-1": 58, "symmetry": "A1g", "kinetic_energy_and_motion": "Sb 99%; stretches Sb–Sb"}, {"frequency_cm-1": 79, "symmetry": "A1g", "kinetic_energy_and_motion": "Sb 53%, Se 47%"}, {"frequency_cm-1": 113, "symmetry": "Eg", "kinetic_energy_and_motion": "Se 81%, Sb 19%; stretches Sb–Se"}, {"frequency_cm-1": 138, "symmetry": "Eg", "kinetic_energy_and_motion": "Sb 99%; stretches Sb–Sb"}, {"frequency_cm-1": 156, "symmetry": "Eg", "kinetic_energy_and_motion": "Sb 100%; stretches Sb–Sb"}, {"frequency_cm-1": 173, "symmetry": "A1g", "kinetic_energy_and_motion": "Sb 99%; stretches Sb–Sb"}, {"frequency_cm-1": 181, "symmetry": "A1g", "kinetic_energy_and_motion": "Sb 70%, Se 30%; stretches Sb–Se and Sb–Sb"}, {"frequency_cm-1": 184, "symmetry": "A1g", "kinetic_energy_and_motion": "Sb 80%, Se 20%"}], "optical_modes_by_where_symmetry_allows_them": {"Raman": "6A1g + 6Eg", "infrared": "6A2u + 6Eu"}}, "structure": {"cell": {"a": 4.228, "c": 74.199}, "sites": [["Sb", "6c", 0, 0, 0.0761], ["Sb", "6c", 0, 0, 0.1505], ["Sb", "6c", 0, 0, 0.2363], ["Sb", "6c", 0, 0, 0.3097], ["Sb", "6c", 0, 0, 0.4629], ["Se", "3a", 0, 0, 0], ["Se", "6c", 0, 0, 0.3766]], "relaxed_in": "r²SCAN+rVV10", "starting_structure": "a calculated one, made by putting other elements into a structure from the Materials Project or the Crystallography Open Database and relaxing it with the learned potential PET-OMat"}, "ground_state": {"method": "r²SCAN+rVV10", "program": "dft", "energy_above_hull_meV_per_atom": 18, "magnetic_order": "none"}, "notes_on_the_results": {"notes": ["In r²SCAN+rVV10 the crystal has no gap, so any laser would be in resonance.", "The lowest frequency is too near zero to tell whether the crystal would distort, since for such a vibration a real one under 20 cm⁻¹ can't be told from an imaginary one.", "A separate calculation of its harmonic spectrum, by frozen waves, found no imaginary mode at its own wavevectors.", "The remaining notes are on the crystal's structure and ground state.", "The ground state's bands, in r²SCAN+rVV10, touch or overlap only slightly, and that functional can close a real gap."]}, "run_times": {"this_property": ["r²SCAN+rVV10 finite-difference Γ-point phonons with their ground state (13 atoms, 289 k-points): 10 min on 16 vCPUs (AMD EPYC)."]}}